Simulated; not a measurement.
{"formula": "CrMoO4", "space_group": "Cmmm", "property": "electronic permittivity and Born charges", "method": {"name": "HSE06 perturbation theory, with the ions held, on the structure from r²SCAN+U (U = 1 eV on Cr and 2.7 eV on Mo), in its magnetic order", "program": "dft", "known_error": "In our tests of HSE06 on 15 magnetic insulators, beside four in which it gave no value or didn't finish, the electronic permittivity was typically 6% from the measured one, and no crystal's mean error was much over 10%, except in two compounds of Eu, whose values were 20 and 51% too high, but no tested crystal had a moment on a 4d or 5d metal."}, "notes": ["The indices and the reflectance, at normal incidence, hold well below the gap and above the vibrations, and the polarisability is by Clausius and Mossotti's relation. A single permittivity is a mean over directions, and the single index and the reflectance follow from the mean electronic permittivity. The principal indices are listed lowest first, and the birefringence is their spread.", "Tensors have x along a and y in the plane of a and b, and a Born tensor is that of the atom at its site's listed position, with a row for each direction of the field. An element's sites are numbered in the structure's order.", "The structure's stability wasn't tested in HSE06.", "The remaining notes are on the crystal's structure and ground state.", "The gap in r²SCAN+U may be too narrow, but a U on Mo or W can also open a gap in a crystal that is really a metal.", "r²SCAN+U can choose the wrong magnetic order, or give one to a crystal that really has none."], "caution": "Some of these results are doubtful; see the notes after them.", "structure": {"cell": {"a": 6.363, "b": 6.484, "c": 3.079}, "sites": [["Cr", "2a", 0, 0, 0], ["Mo", "2c", 0.5, 0, 0.5], ["O", "4h", 0.1997, 0, 0.5], ["O", "4i", 0, 0.3033, 0]], "relaxed_in": "r²SCAN+U (U = 1 eV on Cr and 2.7 eV on Mo)", "starting_structure": "a calculated one from the Materials Project"}, "values": {"electronic_permittivity": 6.63, "refractive_index": 2.57, "principal_refractive_indices": [2.362, 2.623, 2.724], "birefringence": 0.362, "reflectance_below_the_gap": 0.194, "electronic_polarisability_Å3_per_formula_unit": 9.89, "electronic_permittivity_tensor": [[7.42, 0, 0], [0, 5.58, 0], [0, 0, 6.88]], "born_charges_e": [{"site": "Cr", "mean": 3.98, "tensor": [[4.14, 0, 0], [0, 4.24, 0], [0, 0, 3.57]]}, {"site": "Mo", "mean": 7.2, "tensor": [[8.93, 0, 0], [0, 3.88, 0], [0, 0, 8.8]]}, {"site": "O1", "mean": -2.91, "tensor": [[-5.29, 0, 0], [0, -0.91, 0], [0, 0, -2.52]]}, {"site": "O2", "mean": -2.68, "tensor": [[-1.24, 0, 0], [0, -3.15, 0], [0, 0, -3.66]]}]}, "ground_state": {"method": "r²SCAN+U", "program": "dft", "energy_above_hull_meV_per_atom": 0, "magnetic_order": "ferromagnetic"}, "notes_on_the_results": {"notes": ["Where the gap without exact exchange is narrow or closed, as it is here, HSE06's electronic permittivity can be far off.", "The remaining notes are on the crystal's structure and ground state.", "A U works against bonds between atoms of Mo or W, and favours moments in their place. In this crystal, atoms of Mo or W have moments, and their polyhedra share edges or faces. Not all such neighbours really bond. But if these do, their moments, their couplings and the gap may be false, and a form with shorter bonds may be more stable. An oxide may also seem much more stable than it is: of 36 with such moments, the U lowered the energy above the hull in 28, and by over 100 meV per atom in 11."]}, "run_times": {"this_property": ["HSE06 single point (6 atoms, 128 k-points, spin-polarised): 45 s on 16 vCPUs (AMD EPYC).", "HSE06 DFPT permittivity and Born charges with their ground state (6 atoms, 128 k-points, further k-points of its own for the field's response, spin-polarised): 3.9 min on 16 vCPUs (Intel Xeon).", "Together these used 74 vCPU-minutes."]}}